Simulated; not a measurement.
{"property": "the formation energy of a kink in a step, from a kinked vicinal face", "crystal": "fcc Rh", "terrace": "(111)", "step": "the B step (close-packed, with a triangular microfacet)", "kinked_faces": "(17 19 9)", "series": ["Kinks in the B step (close-packed, with a triangular microfacet) on Rh(111), by the kinks' spacing", "Kinks every 4.5 periods in the B step (close-packed, with a triangular microfacet) between the (111) terraces of fcc crystals, by the crystal"], "method": "Plane-wave PAW DFT in VASP 6.6.1, in r²SCAN+rVV10, PBEsol, RPBE and LDA, with the dataset Rh (made for PBE), a cutoff of 400 eV and 0.3 eV of first-order Methfessel–Paxton smearing, from which the energies are extrapolated to none. In rVV10, b is 11.95. PBEsol relaxed the atoms, keeping their symmetry, until no force passed 0.009 eV/Å, with rough real-space projectors and at least 9 k-points in the whole zone. Each method's energy is a single point on that structure, stretched to the method's own bulk lattice, on at least 42 k-points in PBEsol and as dense a mesh in the others. Each slab's energy includes a small correction for the truncation of its Ewald sum. The runs have no spin. There is no spin–orbit, zero-point or thermal term. No reconstruction was tried, though some real faces and edges have one.", "definitions": "At a kink a step moves sideways by one row of atoms. Its energy is that of a vicinal face with regularly kinked steps, less that of its terraces, from flat slabs, and less that of the same length of straight step, from a vicinal face with nearly the same terraces' width and thickness. It includes the kinks' interaction at this spacing. The distance between thermal kinks is an estimate for independent single kinks with no vibrational entropy: a × (1 + exp(ε/kT)/2), where a is the spacing of the edge's atoms and ε is the kink's energy. Each slab was cut from the bulk crystal with a centre of inversion, so that its two faces are alike, and no atom is held. Lengths are in Å, and atoms are listed from the outermost in. Neighbours are those within 3.20 Å as cut. An atom's move and the mean change in its distances to them are from the slab as cut. Its d centre is the mean energy of its filled d states, relative to the Fermi level.", "kink_energy_meV": {"r²SCAN+rVV10": 284, "PBEsol": 289, "RPBE": 234, "LDA": 300}, "changes_in_PBEsol's_kink_energy_in_numerical_checks": {"slabs about 9.5 Å thick in place of 12.5": "-6 meV (2%)", "a k-mesh about 1.25 times as coarse each way": "+9 meV (3%)"}, "trial_with_spin": "In r²SCAN+rVV10, on the relaxation's k-mesh and begun with 1 μB on each transition-metal atom, the thinner kinked slab kept up to 0.54 μB on an atom, and changed in energy by -17 meV for each kink, with its terrace and all that lies beneath.", "mean_distance_between_thermal_kinks_nm": {"25 °C": {"r²SCAN+rVV10": 8500.0, "PBEsol": 10000.0, "RPBE": 1200.0, "LDA": 16000.0}, "200 °C": {"r²SCAN+rVV10": 140.0, "PBEsol": 160.0, "RPBE": 42.0, "LDA": 210.0}, "400 °C": {"r²SCAN+rVV10": 18.0, "PBEsol": 20.0, "RPBE": 7.9, "LDA": 24.0}}, "straight_step's_energy_at_this_thickness_meV_per_period": {"r²SCAN+rVV10": 497, "PBEsol": 511, "RPBE": 392, "LDA": 544}, "in_PBEsol": {"kinked_slabs": [{"kinks'_spacing_ang": 12.0, "terraces'_mean_width_ang": 7.7, "missing_neighbours_per_kink_beyond_the_straight_step's": 1.0, "fall_in_the_kink's_energy_by_relaxation_meV": 16, "face": "(17 19 9)", "atoms": {"Rh": 86}, "thickness_in_the_terrace's_layers": 5.7, "cell_ang": [[12.229, 0.0, 0.0], [1.456, 7.872, 0.0], [0.0, 0.0, 23.9]], "upper_face's_atoms_that_lack_neighbours": ["Rh at 8.03 4.78 17.73; 6 neighbours; moved by +0.03 -0.07 -0.15; bonds -2.7%; d centre -2.19 eV", "Rh at 10.61 4.31 17.60; 7 neighbours; moved by -0.02 -0.06 -0.14; bonds -2.2%; d centre -2.38 eV", "Rh at 0.99 3.83 17.48; 7 neighbours; moved by -0.02 -0.05 -0.13; bonds -1.9%; d centre -2.35 eV", "Rh at 3.64 3.34 17.34; 7 neighbours; moved by +0.00 -0.06 -0.12; bonds -1.9%; d centre -2.35 eV", "Rh at 6.27 2.91 17.23; 8 neighbours; moved by +0.01 +0.00 -0.09; bonds -1.3%; d centre -2.48 eV", "Rh at 8.89 2.42 17.11; 9 neighbours; moved by +0.01 -0.01 -0.07; bonds -1.3%; d centre -2.64 eV", "Rh at 11.51 1.94 16.98; 9 neighbours; moved by +0.01 -0.01 -0.07; bonds -1.2%; d centre -2.65 eV", "Rh at 1.90 1.46 16.84; 9 neighbours; moved by +0.01 +0.00 -0.06; bonds -1.1%; d centre -2.64 eV", "Rh at 4.54 0.99 16.71; 9 neighbours; moved by +0.02 +0.01 -0.06; bonds -0.9%; d centre -2.63 eV", "Rh at 7.15 0.52 16.58; 9 neighbours; moved by +0.02 +0.03 -0.04; bonds -0.8%; d centre -2.62 eV", "Rh at 9.77 0.04 16.45; 9 neighbours; moved by +0.01 +0.03 -0.04; bonds -0.9%; d centre -2.63 eV", "Rh at 1.61 7.42 16.31; 9 neighbours; moved by +0.01 +0.03 -0.04; bonds -0.8%; d centre -2.63 eV", "Rh at 4.22 6.93 16.17; 9 neighbours; moved by +0.00 +0.02 -0.03; bonds -0.7%; d centre -2.62 eV", "Rh at 6.83 6.44 16.09; 10 neighbours; moved by -0.01 +0.02 +0.03; bonds -0.1%; d centre -2.72 eV", "Rh at 9.47 5.98 15.95; 11 neighbours; moved by +0.00 +0.04 +0.02; bonds -0.2%; d centre -2.92 eV", "Rh at 12.10 5.48 15.81; 11 neighbours; moved by +0.01 +0.03 +0.02; bonds -0.2%; d centre -2.94 eV", "Rh at 2.48 4.99 15.68; 11 neighbours; moved by +0.00 +0.02 +0.03; bonds -0.2%; d centre -2.94 eV", "Rh at 5.09 4.51 15.54; 11 neighbours; moved by +0.00 +0.02 +0.03; bonds -0.2%; d centre -2.94 eV"]}], "straight_slab": {"terraces'_width_ang": 7.7, "face": "(221)", "atoms": {"Rh": 19}, "thickness_in_the_terrace's_layers": 5.7, "cell_ang": [[2.669, 0.0, 0.0], [0.0, 8.006, 0.0], [0.0, 0.0, 23.3]], "upper_face's_atoms_that_lack_neighbours": ["Rh at 1.33 3.94 17.19; 7 neighbours; moved by +0.00 -0.06 -0.12; bonds -1.9%; d centre -2.33 eV", "Rh at 0.00 1.78 16.62; 9 neighbours; moved by +0.00 +0.00 -0.06; bonds -1.2%; d centre -2.65 eV", "Rh at 1.33 7.59 16.02; 9 neighbours; moved by +0.00 +0.03 -0.04; bonds -0.8%; d centre -2.62 eV", "Rh at 0.00 5.36 15.46; 11 neighbours; moved by +0.00 +0.02 +0.03; bonds -0.2%; d centre -2.92 eV"]}}, "bulk_lattices_ang": {"r²SCAN+rVV10": {"a": 3.795}, "PBEsol": {"a": 3.774}, "RPBE": {"a": 3.848}, "LDA": {"a": 3.754}}, "doubts": ["Some of these results are doubtful; see the notes after them."], "notes_on_the_results": {"doubts": ["In r²SCAN+rVV10, spin lowers the thinner kinked slab by 17 meV for each kink, so that method's values, which are without spin, aren't of its lowest state. The other methods weren't tried with spin."]}, "run_times": ["r²SCAN+rVV10 fit of a bulk lattice, in VASP (1 atoms): 94 s on 16 vCPUs (AMD EPYC).", "PBEsol fit of a bulk lattice, in VASP (1 atoms): 28 s on 16 vCPUs (Intel Xeon).", "RPBE fit of a bulk lattice, in VASP (1 atoms): 28 s on 16 vCPUs (AMD EPYC).", "LDA fit of a bulk lattice, in VASP (1 atoms): 46 s on 16 vCPUs (AMD EPYC).", "PBEsol relaxation of a slab, in VASP, 11 runs (4 to 19 atoms): 37 to 351 s each on 16 vCPUs (AMD EPYC, Intel Xeon).", "r²SCAN+rVV10 single point of a slab, in VASP, 10 runs (4 to 19 atoms): 109 to 1,158 s each on 16 vCPUs (AMD EPYC, Intel Xeon).", "PBEsol relaxation of a slab, in VASP, 2 runs (65 to 86 atoms): 1,397 to 2,063 s each on 32 vCPUs (AMD EPYC).", "r²SCAN+rVV10 single point of a slab, in VASP, 3 runs (65 to 86 atoms): 515 to 8,018 s each on 32 vCPUs (AMD EPYC).", "PBEsol single point of a slab, in VASP, 12 runs (4 to 19 atoms): 33 to 360 s each on 16 vCPUs (AMD EPYC).", "PBEsol single point of a slab, in VASP, 3 runs (65 to 86 atoms): 3,872 to 6,008 s each on 32 vCPUs (AMD EPYC).", "RPBE single point of a slab, in VASP, 10 runs (4 to 19 atoms): 57 to 379 s each on 16 vCPUs (AMD EPYC, Intel Xeon).", "RPBE single point of a slab, in VASP (86 atoms): 4,969 s on 32 vCPUs (Intel Xeon).", "LDA single point of a slab, in VASP, 10 runs (4 to 19 atoms): 38 to 440 s each on 16 vCPUs (AMD EPYC).", "LDA single point of a slab, in VASP (86 atoms): 4,102 s on 32 vCPUs (AMD EPYC)."]}